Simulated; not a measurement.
{"property": "binding energies and charge levels of a defect pair", "host": "germanium", "formula": "Ge", "space_group": "Fd-3m", "defect": "Al on a site of Ge next to S on a site of Ge", "symbol": "Al_Ge–S_Ge", "method": "The defects' values and the gaps are calculated by DFT, and not measured. The main ones are the hybrid HSE06's, with r²SCAN's beside them where those were obtained. The program is the DFT code, a plane-wave PAW code, at 420 eV, with one mean-value k-point in each supercell. In every functional the cell is held at r²SCAN's lattice, and the host's sites and the distances between them are r²SCAN's. At each charge r²SCAN relaxed many starts in the small cell (sites, bonds made or broken, spins and random moves), and the best of those in the main cell. HSE06 then relaxed the best few at the charges that might be stable, with further starts where a carrier might settle on one atom. In the main cell the lowest states' energies add r²SCAN's change from that k-point to a 2×2×2 mesh. Charged cells have Kumagai and Oba's correction (Phys. Rev. B 89, 195205), by our own code, with the static permittivity. Band edges are the perfect crystal's in the same functional, a hybrid's from a coarse mesh plus r²SCAN's change to a fine one, and they aren't shifted to the measured gap. As a check of the size, r²SCAN's lowest structures were relaxed again in the large cell. There is no spin–orbit coupling, dispersion term or vibrational energy. Each run's spin is collinear and fixed. Open shells with no net spin were tried only on dangling bonds in a covalent crystal, or where some moments had turned over by themselves. Holes on separate anions were mostly tried only with parallel spins, so their net spin is undecided.", "known_error": "Against 60 measured levels of pairs, most of them in Si and none a deep one in an oxide, this method's HSE06 missed by 0.09 eV on average and by at most 0.42, so close levels or spins may be in the wrong order, and 14 of the 60 came out metastable or at or beyond a band's edge. Against 18 measured binding energies HSE06 missed by 0.21 eV on average and by at most 0.74, nearly always binding too strongly. Other functionals' values weren't checked against measurements. Levels in wide-gap oxides and nitrides are probably less sure, since they move with the share of exact exchange. The large cell moved about 95% of r²SCAN's levels and bindings by 0.09 eV or less, though it tends to move a layered host's further. Searching 61 defects again, with three times the random moves, found a lower state in HSE06 for 5 of them, by 0.2 to 0.5 eV, and at 7 of 183 stable charges.", "definitions": "The two parts are nearest neighbours of their kinds of site, and an interstitial lies beside its partner or on an atom beside it. A binding energy is the separate parts' energy less the pair's, so it's positive where they attract. At a fixed charge the parts share it in the cheapest way that their counted states allow, which may leave a hole (h⁺) or an electron (e⁻) to the crystal. At a given Fermi level each has its own stable charge, and electrons come and go at that level. A neutral defect is the lowest of its neutral state and its charged ones with their carriers given to the crystal, at the band's edge or self-trapped. Each charge has the lowest sites, shape and spin that were found for it, so a level may join states on unlike sites. Levels are thermodynamic. Stable charges, structures and unlabelled values are HSE06's. A level at or just beyond an edge is of a localised state, and may lie inside the real gap, above all where HSE06's is too narrow. Another functional's values are for the same charges, from its own valence band, and may lie outside its own gap. They're left out where no such state was obtained in it, or its lowest isn't counted. A state isn't counted if a carrier has over 30% of its weight spread on the far half of the atoms, so shallow, hydrogen-like levels are missing, and such a donor or acceptor shows as charged across the gap. Nor is one in which the host breaks down at an extreme charge, by joining its anions with more holes than the parts bring or by further atoms leaving their sites, though most that have a milder charge's shape do count, as do most pairs with v_O at +2. Such states weren't searched in full. A state's energy is its cell's less the perfect cell's, with its electrons exchanged at the valence band's top and no reservoir for its atoms. Its nearest atoms are in Å from its middle. An atom's moment is the spin in its share of the cell, which can be a neighbour's dangling bond's. A small v is a vacancy.", "notes_with_values_in_HSE06_unless_they_name_another_method": [], "band_gap_eV": {"HSE06": 0.75, "r2SCAN": 0.35}, "binding_energies": {"at_fixed_charge": [{"reaction": "Al_Ge(-1) + S_Ge(+2) → Al_Ge–S_Ge(+1)", "binding_eV": {"HSE06": 1.17, "r2SCAN": 1.14, "r2SCAN_in_the_large_cell": 1.13}}, {"reaction": "Al_Ge(-1) + S_Ge(+1) → Al_Ge–S_Ge(0)", "binding_eV": {"HSE06": 0.93}}, {"reaction": "Al_Ge(-1) + S_Ge(0) → Al_Ge–S_Ge(-1)", "binding_eV": {"HSE06": 0.77}}], "by_fermi_level_in_HSE06": [{"fermi_level": "the valence band's top", "reaction": "Al_Ge(-1) + S_Ge(+2) → Al_Ge–S_Ge(+1)", "binding_eV": {"HSE06": 1.17}}, {"fermi_level": "mid-gap", "reaction": "Al_Ge(-1) + S_Ge(+1) → Al_Ge–S_Ge(+1) + e⁻", "binding_eV": {"HSE06": 1.08}}, {"fermi_level": "the conduction band's bottom", "reaction": "Al_Ge(-1) + S_Ge(0) → Al_Ge–S_Ge(-1)", "binding_eV": {"HSE06": 0.77}}], "between_neutral_defects_in_HSE06": {"binding_eV": {"HSE06": 1.38}, "with_their_carriers_in_the_crystal": ["Al_Ge(-1)"]}, "further_apart_in_r2SCAN": {"charge": 1, "about": "Some pairings beyond nearest neighbours, on the nearest pair's kinds of site, each relaxed once at its spin, with no search. A negative energy means that it's bound more strongly.", "pairings": [{"sites_apart_Å": 4.01, "energy_above_the_nearest_pair_eV": {"r2SCAN": 0.7}}, {"sites_apart_Å": 4.71, "energy_above_the_nearest_pair_eV": {"r2SCAN": 0.78}}, {"sites_apart_Å": 5.68, "energy_above_the_nearest_pair_eV": {"r2SCAN": 0.82}}]}}, "stable_charges_in_HSE06": [1, 0, -1], "charge_transition_levels": [{"transition": "(+1/0)", "above_valence_band_eV": {"HSE06": 0.53}, "below_conduction_band_in_HSE06_eV": 0.22}, {"transition": "(0/-1)", "above_valence_band_eV": {"HSE06": 0.61}, "below_conduction_band_in_HSE06_eV": 0.14}], "parts_alone": {"Al_Ge": {"stable_charges_in_HSE06": [-1], "charge_transition_levels": []}, "S_Ge": {"stable_charges_in_HSE06": [2, 1, 0], "charge_transition_levels": [{"transition": "(+2/+1)", "above_valence_band_eV": {"HSE06": 0.29, "r2SCAN": 0.04, "r2SCAN_in_the_large_cell": 0.1}, "below_conduction_band_in_HSE06_eV": 0.46}, {"transition": "(+1/0)", "above_valence_band_eV": {"HSE06": 0.45, "r2SCAN": 0.27, "r2SCAN_in_the_large_cell": 0.4}, "below_conduction_band_in_HSE06_eV": 0.3}]}}, "states": [{"method": "HSE06, with r²SCAN's change to the finer mesh in its energy", "charge": 1, "stable_for_fermi_levels_eV": [0.0, 0.53], "net_spin_μB": 0, "structure": "One S lies on a 4-fold site of Ge, with 1 Al at 2.45 Å and 3 Ge at 2.50 to 2.51 Å. One Al lies on a 4-fold site of Ge, with 1 S at 2.45 Å and 3 Ge at 2.46 to 2.47 Å. Those two atoms are 2.45 Å apart.", "energy_eV": {"HSE06": 7151.5}, "of_which_Kumagai_Oba_correction_eV": 0.038, "nearest_atoms": ["S 0.71 0.71 0.71", "Al -0.71 -0.71 -0.71", "Ge 0.68 -2.15 -2.14", "Ge -2.15 0.68 -2.14", "Ge -2.15 -2.15 0.69", "Ge 2.12 2.12 -0.79", "Ge 2.12 -0.80 2.13", "Ge -0.80 2.12 2.13"]}, {"method": "HSE06, with r²SCAN's change to the finer mesh in its energy", "charge": 0, "stable_for_fermi_levels_eV": [0.53, 0.61], "net_spin_μB": 1, "structure": "One S lies on a 4-fold site of Ge, with 1 Al at 2.42 Å and 3 Ge at 2.52 Å. One Al lies on a 4-fold site of Ge, with 1 S at 2.42 Å and 3 Ge at 2.47 Å. Those two atoms are 2.42 Å apart. Its largest moments, in μB, are 0.13 on Ge, 0.13 on Ge and 0.12 on Ge.", "energy_eV": {"HSE06": 7152.029}, "of_which_Kumagai_Oba_correction_eV": 0, "nearest_atoms": ["S -0.70 -0.70 0.70", "Al 0.70 0.70 -0.70", "Ge -0.67 2.15 -2.15", "Ge 2.15 -0.67 -2.15", "Ge 2.15 2.15 0.67", "Ge -2.10 -2.10 -0.86", "Ge -2.10 0.86 2.10", "Ge 0.86 -2.10 2.10"]}, {"method": "HSE06, with r²SCAN's change to the finer mesh in its energy", "charge": -1, "stable_for_fermi_levels_eV": [0.61, 0.75], "net_spin_μB": 0, "structure": "One S lies between the sites, with 1 Al at 2.35 Å and 2 Ge at 2.35 to 2.36 Å. One Al lies on a 4-fold site of Ge, with 1 S at 2.35 Å and 3 Ge at 2.46 to 2.47 Å. A 4-fold site of Ge is empty, 1.04 Å from the S and 2.37 Å from the Al. Those two atoms are 2.35 Å apart.", "energy_eV": {"HSE06": 7152.64}, "of_which_Kumagai_Oba_correction_eV": 0.099, "nearest_atoms": ["S -0.09 -0.91 0.09", "Al 0.74 1.12 -0.74", "Ge -1.87 1.10 1.87", "Ge -2.07 -1.76 -0.87", "Ge 0.87 -1.76 2.07", "Ge 2.21 -0.19 -2.21", "Ge -0.70 2.58 -2.12", "Ge 2.12 2.58 0.70", "Ge -0.61 -3.12 -2.28", "Ge 2.28 -3.12 0.61"], "next_state_found": {"method": "HSE06, with r²SCAN's change to the finer mesh in its energy", "higher_by_eV": {"HSE06": 0.13}, "net_spin_μB": 0, "structure": "One S lies on a 4-fold site of Ge, with 1 Al at 2.42 Å and 3 Ge at 2.51 to 2.52 Å. One Al lies on a 4-fold site of Ge, with 1 S at 2.42 Å and 3 Ge at 2.47 Å. Those two atoms are 2.42 Å apart."}}], "search": {"charges_tried": [-3, -2, -1, 0, 1, 2, 3], "r2SCAN_relaxations_in_the_small_cell": 337, "r2SCAN_relaxations_in_the_main_cell": 24, "HSE06_relaxations": 4}, "host_crystal": {"lattice": "relaxed in r²SCAN", "primitive_cell_Å": ["0.0000 2.8377 -2.8377", "-2.8373 -2.8377 0.0000", "0.0000 2.8377 2.8377"], "atoms_Å": ["Ge -2.1280 0.7094 -2.1283", "Ge -0.7093 2.1283 2.1283"], "static_permittivity_in_r2SCAN_xx_yy_zz": [17.6, 17.6, 17.6], "supercells": {"small": {"atoms": 64, "nearest_image_Å": 11.3}, "main": {"atoms": 216, "nearest_image_Å": 17.0, "matrix": [[3, 6, 3], [3, 0, 3], [3, 0, -3]], "k_point": [0.23, -0.23, -0.25]}, "large": {"atoms": 440, "nearest_image_Å": 23.7}}}, "run_times": ["search of many r²SCAN relaxations, four at a time, in the small cell, 11 runs (64 atoms): 490 to 2,243 s each on 16 vCPUs (AMD EPYC).", "r²SCAN relaxation, in the main cell: 79 s on 32 vCPUs (AMD EPYC).", "r²SCAN relaxation, in the main cell, 27 runs: 6 to 28 s each on one H100.", "HSE06 band edges, in the primitive cell (2 atoms): 10 s on 32 vCPUs (AMD EPYC).", "r²SCAN band edges, in the primitive cell, 2 runs (2 atoms): 6 to 20 s each on 32 vCPUs (AMD EPYC).", "HSE06 relaxation, in the main cell, 5 runs: 16 to 43 s each on one H100.", "r²SCAN single point, in the main cell on 2×2×2 k-points: 239 s on 32 vCPUs (AMD EPYC).", "r²SCAN single point, in the main cell on 2×2×2 k-points, 15 runs: 10 to 20 s each on one H100.", "r²SCAN single point, in the main cell, 4 runs: 5 to 7 s each on one H100.", "r²SCAN relaxation, in the large cell, 4 runs: 14 to 42 s each on one H100."]}